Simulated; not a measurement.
{"formula": "Co2NbIn", "space_group": "Fm-3m", "property": "Bader charges", "method": {"name": "r²SCAN, with Bader's analysis of the density", "program": "our DFT code", "known_error": "In our tests on over 100 crystals, our DFT code's and VASP's mean charges of an element differed by 0.01 e in the median, and by about 0.3 e at most, in perchlorates, where our DFT code's match a calculation with all the electrons."}, "notes": ["A Bader charge is not an oxidation state: in a salt it's usually smaller, and in an alloy it also counts how the atoms share the space.", "Our own script averages the atoms' charges, and gives any maximum of the density on a bond between two like atoms of a non-metal or metalloid to those atoms.", "Electrons between the atoms, as in an electride, count as an atom's unless the density has a maximum there.", "The remaining notes are on the crystal's structure and ground state.", "r²SCAN can give a metal moments that are too large, or that the real one lacks, and can choose the wrong order."], "structure": {"cell": {"a": 6.14}, "sites": [["Co", "8c", 0.25, 0.25, 0.25], ["Nb", "4a", 0, 0, 0], ["In", "4b", 0.5, 0.5, 0.5]], "relaxed_in": "r²SCAN", "starting_structure": "a calculated one from the Open Quantum Materials Database"}, "values": {"mean_charges_e": {"Co": -0.57, "Nb": 1.03, "In": 0.11}, "mean_basin_volumes_Å3": {"Co": 13.8, "Nb": 14.2, "In": 16.0}}, "ground_state": {"method": "r²SCAN", "program": "our DFT code", "energy_above_hull_meV_per_atom": 0, "magnetic_order": "ferromagnetic"}, "run_times": {"this_property": ["Our DFT code, r²SCAN single point with Bader charges (4 atoms, 15×15×15 k-mesh, spin-polarised): 40 s on 4 vCPUs (AMD EPYC)."]}}